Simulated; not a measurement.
{"formula": "KNaPrTaO5", "space_group": "P4/nmm", "property": "electronic permittivity and Born charges", "method": {"name": "HSE06 perturbation theory, with the ions held, on the structure from r²SCAN", "program": "our DFT code", "known_error": "In our tests of HSE06 on 19 crystals without moments, the electronic permittivity was typically 2% from the measured one, and at worst 35% too low, but no tested crystal had 4f in the core."}, "notes": ["The indices and the reflectance, at normal incidence, hold well below the gap and above the vibrations, and the polarisability is by Clausius and Mossotti's relation. A single permittivity is a mean over directions, and the single index and the reflectance follow from the mean electronic permittivity. The principal indices are listed lowest first, and the birefringence is their spread.", "Tensors have x along a and y in the plane of a and b, and a Born tensor is that of the atom at its site's listed position, with a row for each direction of the field. An element's sites are numbered in the structure's order.", "The structure's stability wasn't tested in HSE06.", "The values leave out spin–orbit coupling.", "The remaining notes are on the crystal's structure and ground state.", "Pr is calculated as trivalent, with its 4f electrons held in the core, so their moment and levels are left out. Its PAW file is pslibrary's, regenerated with an added f projector that was set by agreement with VASP.", "Pr's filled 4f level can really lie above the anions' bands, and narrow the gap greatly.", "The gap in r²SCAN is usually too narrow, unless a real 4f level lies inside it.", "The ground state's values with spin–orbit coupling are our DFT code's without it, plus the changes that VASP finds in r²SCAN, since our DFT code can't add it with our PAW files that hold 4f electrons in the core."], "values": {"electronic_permittivity": 3.11, "refractive_index": 1.76, "principal_refractive_indices": [1.734, 1.778, 1.778], "birefringence": 0.044, "reflectance_below_the_gap": 0.076, "electronic_polarisability_Å3_per_formula_unit": 13.6, "electronic_permittivity_tensor": [[3.16, 0, 0], [0, 3.16, 0], [0, 0, 3.01]], "born_charges_e": [{"site": "K", "mean": 1.23, "tensor": [[1.18, 0, 0], [0, 1.18, 0], [0, 0, 1.33]]}, {"site": "Na", "mean": 1.2, "tensor": [[1.21, 0, 0], [0, 1.21, 0], [0, 0, 1.18]]}, {"site": "Pr", "mean": 3.8, "tensor": [[3.99, 0, 0], [0, 3.99, 0], [0, 0, 3.41]]}, {"site": "Ta", "mean": 4.25, "tensor": [[4.67, 0, 0], [0, 4.67, 0], [0, 0, 3.4]]}, {"site": "O1", "mean": -1.8, "tensor": [[-1.12, 0, 0], [0, -1.12, 0], [0, 0, -3.15]]}, {"site": "O2", "mean": -2.17, "tensor": [[-2.48, -0.26, -0.58], [-0.26, -2.48, -0.58], [-0.33, -0.33, -1.54]]}]}, "structure": {"origin_choice": 2, "cell": {"a": 5.771, "c": 8.261}, "sites": [["K", "2a", 0.75, 0.25, 0], ["Na", "2c", 0.25, 0.25, 0.2406], ["Pr", "2b", 0.75, 0.25, 0.5], ["Ta", "2c", 0.25, 0.25, 0.7447], ["O", "2c", 0.25, 0.25, 0.9672], ["O", "8j", 0.0209, 0.0209, 0.6745]], "relaxed_in": "r²SCAN", "starting_structure": "a calculated one from the Materials Project"}, "ground_state": {"method": "r²SCAN", "program": "our DFT code", "energy_above_hull_meV_per_atom": 0, "magnetic_order_without_4f_moments": "none"}, "run_times": {"this_property": ["Our DFT code, HSE06 single point (18 atoms, 8 k-points): 14 s on 16 vCPUs (AMD EPYC).", "Our DFT code, HSE06 DFPT permittivity and Born charges with their ground state (18 atoms, 8 k-points): 1.7 min on 16 vCPUs (Intel Xeon).", "Together these used 31 vCPU-minutes."]}}